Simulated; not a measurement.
{"formula": "Y3ScAs4", "space_group": "Cmmm", "property": "electric field gradients and quadrupole couplings", "method": {"name": "r²SCAN", "program": "dft", "known_error": "In our tests on 74 crystals, 83 quadrupole couplings of various elements lay typically 10% from the measured ones, and within 25% four times in five, though small ones can be far off."}, "notes": ["The gradients are for atoms at rest. Vzz is the tensor's principal value of largest size. A coupling is the size of eQVzz/h, for the isotope's tabulated quadrupole moment Q (Stone, IAEA, INDC(NDS)-0833, 2021). A site's number counts its element's sites in the structure's order."], "caution": "Some of these results are doubtful; see the notes after them.", "structure": {"cell": {"a": 8.118, "b": 11.484, "c": 4.063}, "sites": [["Y", "2a", 0, 0, 0], ["Y", "4f", 0.25, 0.25, 0.5], ["Sc", "2b", 0.5, 0, 0], ["As", "4h", 0.2597, 0, 0.5], ["As", "4i", 0, 0.2548, 0]], "relaxed_in": "r²SCAN", "starting_structure": "a calculated one from the Alexandria database"}, "values": {"sites": {"Y1": {"Vzz_1e21_V_per_m2": -0.21, "asymmetry": 0.89}, "Y2": {"Vzz_1e21_V_per_m2": 0.2, "asymmetry": 0.11}, "Sc": {"Vzz_1e21_V_per_m2": -0.09, "asymmetry": 0.08, "isotope": "45Sc", "quadrupole_coupling_size_MHz": 0.484, "highest_NQR_line_MHz": 0.104}, "As1": {"Vzz_1e21_V_per_m2": -2.66, "asymmetry": 0.05, "Vzz_axis": "along b (towards a neighbouring Y)", "isotope": "75As", "quadrupole_coupling_size_MHz": 20.0, "highest_NQR_line_MHz": 10.0}, "As2": {"Vzz_1e21_V_per_m2": 2.67, "asymmetry": 0.02, "Vzz_axis": "along b (along its bonds to Sc and Y)", "isotope": "75As", "quadrupole_coupling_size_MHz": 20.1, "highest_NQR_line_MHz": 10.0}}}, "ground_state": {"method": "r²SCAN", "program": "dft", "energy_above_hull_meV_per_atom": 20, "magnetic_order": "none"}, "notes_on_the_results": {"notes": ["By Löwdin's projections, As1's p orbital along the axis of Vzz holds 1.38 electrons, and the two across it 1.37 each on average; As2's p orbital along the axis of Vzz holds 1.36 electrons, and the two across it 1.37 each on average. These counts move charge from anions to cations, so they compare only between sites with like neighbours, and to about 0.03 electron. In our tests an imbalance of under 0.2 electron followed the gradient poorly.", "At Y1, Y2 and Sc, a coarser mesh of k-points may change the gradient by up to a quarter, or by 0.04 × 10²¹ V/m² where it is small.", "Where the asymmetry is near 1, Vzz's sign and axis say little."]}, "run_times": {"this_property": ["r²SCAN single point with electric field gradients, 2 runs (8 atoms): 10 s (960 k-points) and 19 s (2,000 k-points) on 16 vCPUs (AMD EPYC).", "r²SCAN single point (8 atoms, 432 k-points): 34 s on 4 vCPUs (AMD EPYC).", "Together these used 10 vCPU-minutes."]}}